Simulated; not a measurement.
{"formula": "TeO2", "space_group": "P2_12_12_1", "property": "band gap", "method": {"name": "HSE06, without phonons or spin–orbit coupling, but for the values that name the coupling", "program": "dft"}, "notes": ["HSE06's band edges were sought on its k-mesh, at points where the ground state's bands lie at or near their edges, and where its own levels pointed to a narrower gap. So a place that symmetry doesn't fix is usually taken from those bands, and is only rough.", "The change that spin–orbit coupling makes to the gap is from HSE06 made self-consistent with it.", "Coordinates of k are in the reciprocal axes of the conventional cell."], "structure": {"cell": {"a": 4.433, "b": 4.884, "c": 8.785}, "sites": [["Te", "4a", 0.1186, 0.0322, 0.3975], ["O", "4a", 0.1709, 0.2465, 0.2246], ["O", "4a", 0.2253, 0.3572, 0.5397]], "relaxed_in": "r²SCAN", "starting_structure": "a measured one from the Crystallography Open Database"}, "values": {"band_gap_eV": 4.25, "gap_type": "indirect", "valence_top_at": "near k = (0.12, 0, 0)", "conduction_bottom_at": "near k = (0.37, 0.31, 0)", "least_direct_gap_eV": 4.46, "least_direct_gap_at": "near k = (0.35, 0.26, 0)", "band_gap_with_spin_orbit_eV": 4.11, "least_direct_gap_with_spin_orbit_eV": 4.33}, "measured": ["Measured on TeO2 (amorphous): optical gap 3.44 eV.", "Measured on TeO2 (amorphous): optical gap 3.79 eV (bulk glass).", "Measured on TeO2 (alpha-TeO2 (paratellurite), P41212): smallest direct gap 3.79 eV (powder, diffuse reflectance spectroscopy)."], "ground_state": {"method": "r²SCAN", "program": "dft", "energy_above_hull_meV_per_atom": 0, "band_gap_eV": 3.49, "band_gap_with_spin_orbit_eV": 3.36, "magnetic_order": "none"}, "notes_on_the_results": {"on_the_method": {"known_error": "In our tests on crystals other than halides to which it gave 4 to 6 eV, HSE06 missed 14 measured band gaps by 0.4 eV on average, nearly always too narrow, and 28 edges of absorption by as much, either way."}}, "run_times": {"this_property": ["HSE06 single point with band energies, 2 runs (12 atoms, bands at 4 k-points): 31 s (24 k-points) and 46 s (32 k-points) on 16 vCPUs (AMD EPYC).", "HSE06+SOC single point with band energies (12 atoms, 24 k-points, bands at 4 k-points): 3.9 min on 16 vCPUs (AMD EPYC).", "Together these used 83 vCPU-minutes."]}}